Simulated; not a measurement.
{"formula": "ZrFe6Sn6", "space_group": "P6/mmm", "property": "magnetic ground state among collinear orders", "method": {"name": "r²SCAN", "program": "dft", "known_error": "On metals of V to Ni other than oxides and halides in our tests, it told rightly whether a magnet has a net moment or is an antiferromagnet in 82 of 96, made strong magnets' net moments 14% too large on average, and gave moments to 13 of 22 that have no magnetic order. Its competing phases and elements may have used any of our builds. Put on one zero, their energies agreed within 0.13 meV per atom in nine of ten, but about one magnetic run in fifty ended in another state."}, "notes": ["The moments are spins alone, and a site's is that within a sphere whose radius is about 0.4 of its atom's shortest bond.", "The values with spin–orbit coupling rest on a further run, with no atom moved and the spins started along c. All the others leave it out.", "r²SCAN puts the magnetic metals Cr, Fe and Co too low in energy beside many of their compounds, so one that has been made can seem unstable, most of all where that element is among its competing phases. r²SCAN puts grey tin, the reference for Sn, about 0.1 eV per atom too far below white tin, the metal (against the real difference in Mehl et al., arXiv:2010.07168). So a metal's formation energy can be about 0.1 eV too high for each Sn atom, as our fit to measured intermetallics also finds, with a wide scatter. That changes its energy above the hull only where elemental Sn is a competing phase.", "Plain r²SCAN's moments in the antiferromagnetic metals that we tested were about right where the measured ones are large, but 1 to 2 μB too high where those are about 2 μB or less. Plain r²SCAN also gives moments, small or large, to many metals that have no magnetic order."], "caution": "Some of these results are doubtful; see the notes after them.", "structure": {"cell": {"a": 5.361, "c": 8.937}, "sites": [["Zr", "1a", 0, 0, 0], ["Fe", "6i", 0.5, 0, 0.2478], ["Sn", "2c", "1/3", "2/3", 0], ["Sn", "2d", "1/3", "2/3", 0.5], ["Sn", "2e", 0, 0, 0.328]], "relaxed_in": "r²SCAN", "starting_structure": "a calculated one from the Materials Project"}, "values": {"magnetic_order": "antiferromagnetic", "kind_of_order_is_decided_in_this_method": true, "net_moment_μB_per_formula_unit": 0.0, "site_moments_μB": {"Fe": [2.71, -2.71]}, "with_spin_orbit": {"sizes_of_spin_moments_μB": {"Fe": 2.71}}, "without_it_on_the_same_k_points": {"sizes_of_spin_moments_μB": {"Fe": 2.71}}, "list_of_orders": [{"order": "the ground state's order (spins opposed in none of the Fe–Fe pairs at 2.68 Å, all at 4.42 Å and all at 4.53 Å)", "energy_meV_per_magnetic_atom": -6.1}, {"order": "spins opposed in none of the Fe–Fe pairs at 2.68 Å, none at 4.42 Å and all at 4.53 Å", "energy_meV_per_magnetic_atom": -1.5}, {"order": "parallel spins", "energy_meV_per_magnetic_atom": 0}, {"order": "spins opposed in none of the Fe–Fe pairs at 2.68 Å, all at 4.42 Å and none at 4.53 Å", "energy_meV_per_magnetic_atom": 5.2}]}, "ground_state": {"method": "r²SCAN", "program": "dft", "energy_above_hull_meV_per_atom": 59}, "notes_on_the_results": {"notes": ["By their coarse meshes of k-points, the list's energies can be several meV off.", "Spins are parallel out to 2.68 Å, and opposed in all of the Fe–Fe pairs at 4.43 Å and in all at 4.51 Å. The spins form alternating (001) layers, 4.5 Å apart.", "This is the lowest state found from 15 collinear starts. The list's distances and energies, per Fe, are from rougher runs with fewer k-points, on the structure relaxed from parallel spins. With the two compared states relaxed and with the full k-points, this state lies 7.8 meV per Fe below parallel spins. The list leaves out further states, from +141 up."]}}